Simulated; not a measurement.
{"fragment": "tmeda", "formula": "C6H16N2", "abbreviations": {"tmeda": "tetramethylethylenediamine, C6H16N2"}, "face": "CoAl(110)", "about": "Part of a network of reactions for the thermal atomic layer deposition of CoAl on itself. The slab was cut from the crystal at rev-vdW-DF2's lattice (a = 2.839 Å), and is 6.2 Å thick, with its lowest 50% of atoms held and Al and Co outermost. It's the face that NiAl and RhAl have lowest in rev-vdW-DF2, and its surface energy is 5% above that of CoAl's own lowest, (210), at the middle of the film's range of chemical potentials. In rev-vdW-DF2's tests of this slab with Cl, CO and an adatom, a finer k-mesh than the energies' moved an energy of adsorption by up to 0.02 eV (0.8%), a wider cell (where the site was the same) by 0.006 eV (0.3%), and more held layers by 0.04 eV (1.9%), where the percentages are of those energies' mean size. The clean slab has no moment in rev-vdW-DF2, but r²SCAN+rVV10 has a magnetic state that is 41 meV an atom lower, which isn't used.", "method": "Plane-wave PAW DFT. rev-vdW-DF2 made the structures and vibrations, from starts that learned potentials proposed, and r²SCAN+rVV10, optB88-vdW and RPBE are single points on those structures. optB88-vdW is close kin to rev-vdW-DF2, so their agreement shows little, and RPBE has no dispersion, so it binds large fragments too weakly. A star marks what is adsorbed. Each fragment is alone in its cell on a clean face, where a film that grows is crowded and rough. Energies are electronic, with no zero-point energy unless they say so. The slab is Al32Co32, with its lowest 32 atoms held, in a cell of 0.91 nm² by 22.5 Å, with a dipole correction. Its k-mesh is 2×2 shifted for structures and 3×3 shifted for energies, which are extrapolated from a Gaussian smearing of 0.2 eV. Each energy had a search for lower electronic states. rev-vdW-DF2's also tested for a magnet, and the other methods have spin only where it found one. Free molecules and solids were relaxed in rev-vdW-DF2 too, in cells and meshes of their own, and each method has one cutoff for them and the slab. Atoms count as bonded within 1.22 times the sum of their covalent radii plus 0.1 Å, and hollows of different stacking aren't told apart. Wavenumbers are with the slab held still, so by the reduced mass the stretch of a bond to one of its atoms is too low, by up to about half where that atom is much the lighter.", "search": "The learned potential PET-MAD relaxed 112 starts, which were made by docking it at random sites. It then tried 96 changes to the lowest. Another learned potential relaxed 144 more starts. DFT relaxed 5 of the proposed structures.", "known_errors": ["Against 9 binding energies of H, O and small molecules on Ru, Rh and Ir, derived from measurements, the mean absolute error was 0.33 eV (29% of the mean size) in rev-vdW-DF2, 0.49 (43%) in r²SCAN+rVV10, 0.33 (29%) in optB88-vdW and 0.29 (25%) in RPBE. In rev-vdW-DF2, all of them were too strong. RPBE's error is mostly that of NH₃ and two alkanes, which it binds too weakly or not at all. In rev-vdW-DF2, 7 differences between them of over 0.2 eV (0.61 on average) were 25% off, and 100% had the right sign. So rev-vdW-DF2 missed our pass mark (0.2 eV and 25%, with differences under 50% off and 85% right in sign). Trends between faces are barely tested. No measured case had a halogen, a precursor or a large ligand, or was on Mo or a compound.", "A random 75 early fragments were searched again, about three times as hard and from another seed. In rev-vdW-DF2 that found a state over 0.1 eV lower (3% of a mean formation energy) in 6 of them, by at most 0.8 eV. The larger ones among them had had about 50 to 65 starts on PET-MAD, where later ones have 112."], "adsorption_energy_eV": {"reaction": "tmeda(g) → tmeda*", "rev-vdW-DF2": -1.36, "r²SCAN+rVV10": -1.4, "optB88-vdW": -1.49, "RPBE": 0.26, "range": "1.75 eV, 155% of their mean size (0.13 eV without RPBE)", "signs": "differ, but only by RPBE's"}, "formation_energy_eV": {"reaction": "6 CH4(g) + 2 NH3(g) → tmeda* + 7 H2(g)", "rev-vdW-DF2": 4.39, "r²SCAN+rVV10": 5.08, "optB88-vdW": 4.22, "RPBE": 7.41, "range": "3.19 eV, 60% of their mean size (0.86 eV without RPBE)", "signs": "agree"}, "desorption": {"about": "Whole, by detailed balance with an ideal gas, assuming that every collision sticks with no barrier, on 15 sites a nm². It may react sooner. The adsorbate's atoms vibrate harmonically on a rigid slab, with imaginary modes and those under 50 cm⁻¹ raised to that, which understates the entropy of what is loosely bound.", "°C": [200, 300, 400], "rev-vdW-DF2_zero_point_change_on_adsorbing_eV": 0.05, "free_energy_of_adsorption_at_10_Pa_eV": {"rev-vdW-DF2": [0.12, 0.41, 0.71], "r²SCAN+rVV10": [0.08, 0.38, 0.67], "optB88-vdW": [-0.01, 0.29, 0.58]}, "log10_rate_constant_per_s": {"rev-vdW-DF2": [5.2, 7.5, 9.1], "r²SCAN+rVV10": [4.7, 7.1, 8.8], "optB88-vdW": [3.8, 6.4, 8.1], "range": [1.4, 1.1, 1.0]}, "unbound_at_this_structure_or_too_weakly_bound_for_a_rate_in": ["RPBE"]}, "in_rev-vdW-DF2": {"bonded": "N to 1 Al (×2)", "bonds_to_the_slab_Å": {"N5–Al(s)": [2.35], "N16–Al(s)": [2.35]}, "own_bonds_Å": {"C1–N5": 1.47, "N5–C6": 1.48, "N5–C10": 1.49, "C10–C13": 1.52, "C13–N16": 1.49, "N16–C17": 1.48, "N16–C21": 1.47}, "bader_charge_e": -0.21, "bader_charges_e": {"C1": 0.29, "N5": -1.05, "C6": 0.29, "C10": 0.28, "C13": 0.28, "N16": -1.05, "C17": 0.29, "C21": 0.29}, "work_function_eV": {"clean": 5.0, "with_it": 3.18}, "largest_move_of_a_slab_atom_Å": 0.25, "wavenumbers_cm-1": "70 72 75 115 130 148 170 198 201 233 258 263 299 302 311 338 421 425 445 484 501 766 800 846 979 980 1013 1016 1043 1058 1073 1087 1131 1135 1161 1175 1230 1231 1259 1299 1328 1376 1379 1388 1404 1404 1412 1415 1419 1421 1425 1430 1440 1443 1447 1454 2791 2798 2872 2876 2877 2883 2883 2897 2968 2969 2983 2983 3006 3006 3023 3023", "poses_and_their_eV_above_it_on_the_structures_mesh": [["N to 1 Al (×2)", 0.0], ["N to 1 Al", 0.09], ["N to 1 Al (×2)", 0.16], ["N to 1 Co (×2)", 0.26]], "structure_Å": "C1 0.00 0.00 3.23; H2 0.08 0.04 4.34; H3 -0.97 0.41 2.92; H4 0.04 -1.05 2.90; N5 1.06 0.80 2.59; C6 0.91 2.20 3.02; H7 0.92 2.27 4.13; H8 -0.04 2.60 2.62; H9 1.73 2.81 2.62; C10 2.44 0.35 2.95; H11 3.11 0.82 2.19; H12 2.71 0.77 3.93; C13 2.62 -1.16 2.95; H14 1.95 -1.62 2.19; H15 2.34 -1.58 3.93; N16 3.99 -1.60 2.59; C17 4.15 -3.00 3.02; H18 5.09 -3.41 2.62; H19 4.14 -3.07 4.13; H20 3.32 -3.61 2.62; C21 5.06 -0.80 3.23; H22 6.03 -1.21 2.92; H23 5.02 0.24 2.90; H24 4.98 -0.85 4.34; Al(s) 0.89 0.74 0.25; Al(s) 4.16 -1.55 0.25"}, "run_times": ["a search for a fragment's poses with the learned potential PET-MAD (88 atoms): 593 s on 16 vCPUs (AMD EPYC).", "relaxations with a learned potential, and not DFT (88 atoms): 22 s on one shared H100.", "rev-vdW-DF2 relaxation of a slab, 6 runs (64 to 88 atoms): 17 to 125 s each on 16 vCPUs (AMD EPYC, Intel Xeon).", "rev-vdW-DF2 single point on a slab, with a search for lower electronic states, 4 runs (64 to 88 atoms): 11 to 678 s each on 16 vCPUs (AMD EPYC, Intel Xeon).", "r²SCAN+rVV10 single point on a slab, with a search for lower electronic states, 2 runs (64 to 88 atoms): 62 to 147 s each on 16 vCPUs (AMD EPYC, Intel Xeon).", "optB88-vdW single point on a slab, with a search for lower electronic states, 2 runs (64 to 88 atoms): 23 to 36 s each on 16 vCPUs (AMD EPYC, Intel Xeon).", "RPBE single point on a slab, with a search for lower electronic states, 2 runs (64 to 88 atoms): 15 to 57 s each on 16 vCPUs (AMD EPYC, Intel Xeon).", "rev-vdW-DF2 force constants of an adsorbate by finite differences in the DFT code, 4 runs (88 atoms): 332 to 1,122 s each on 16 vCPUs (AMD EPYC, Intel Xeon)."]}